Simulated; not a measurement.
{"series": "A free film of a compound in the phase polar orthorhombic (Pca2₁) with (101) faces, 6 layers of cations thick, in a 1×2 cell, at its crystal's own lattice, with 1 × (O²⁻ added on the polarisation's positive face and O²⁻ taken off on its negative one) in the cell", "what_changes": "the compound", "about": "These values are gathered from the members' own records, and the series may have further members that aren't given here. A pair of members is compared in the methods that have both. The methods disagree on it if two put it in opposite orders, each by more than any stated margin, and it's otherwise too close to tell if one is within that margin. Signs are counted likewise. A percentage is null where the mean size is within the margin. Agreement between methods doesn't show that they're right.", "quantities": [{"quantity": "the mean surface energy of its two faces, in J/m²", "methods_and_checks": ["Single points, in VASP unless another code is named, on r²SCAN+rVV10 structures that the learned potential PET-MAD searched, at 0 K with static nuclei. One-shot HSE06 is HSE06's energy and levels on r²SCAN+rVV10's orbitals, without self-consistency. It hasn't been checked against measurements. A search with twice the effort, from another seed, found a lower form, by over 0.02 J/m², in 3 of 34 films with an ending or moved ions that keep their phase. The largest gain was 0.09 J/m², or 8% of their mean surface energy. The records give the forms so found, but a film with no such start may have missed as much."], "members": [{"member": "HfO2", "note": "The bare film that its change counts from is only metastable, 0.08 J/m² over one that has left the phase, in r²SCAN+rVV10.", "r²SCAN+rVV10": 2.138, "r²SCAN": 1.879, "PBEsol": 1.753, "LDA": 2.0, "one-shot HSE06": 1.729, "HSE06": 1.723}, {"member": "ZrO2", "note": "The bare film that its change counts from is only metastable, 0.08 J/m² over one that has left the phase, in r²SCAN+rVV10.", "r²SCAN+rVV10": 1.94, "r²SCAN": 1.702, "PBEsol": 1.598, "LDA": 1.845, "one-shot HSE06": 1.592, "HSE06": 1.59}, {"member": "Hf0.5Zr0.5O2", "note": "The bare film that its change counts from is only metastable, 0.07 J/m² over one that has left the phase, in r²SCAN+rVV10.", "r²SCAN+rVV10": 2.037, "r²SCAN": 1.789, "PBEsol": 1.675, "LDA": 1.922, "one-shot HSE06": 1.66, "HSE06": 1.656}], "agreement": {"margin": 0.02, "all methods": {"on_each_member's_sign": {"agree": 3, "disagree": 0}, "on_each_pair's_order": {"agree": 3, "disagree": 0}}, "r²SCAN against r²SCAN+rVV10": {"on_each_member's_sign": {"agree": 3, "disagree": 0}, "on_each_pair's_order": {"agree": 3, "disagree": 0}, "mean_difference": -0.248, "mean_absolute_difference_as_percent_of_the_mean_size": 12.2, "mean_absolute_difference_in_changes_between_members_as_percent_of_their_mean_size": 10.6}, "PBEsol against r²SCAN+rVV10": {"on_each_member's_sign": {"agree": 3, "disagree": 0}, "on_each_pair's_order": {"agree": 3, "disagree": 0}, "mean_difference": -0.363, "mean_absolute_difference_as_percent_of_the_mean_size": 17.8, "mean_absolute_difference_in_changes_between_members_as_percent_of_their_mean_size": 21.7}, "LDA against r²SCAN+rVV10": {"on_each_member's_sign": {"agree": 3, "disagree": 0}, "on_each_pair's_order": {"agree": 3, "disagree": 0}, "mean_difference": -0.116, "mean_absolute_difference_as_percent_of_the_mean_size": 5.7, "mean_absolute_difference_in_changes_between_members_as_percent_of_their_mean_size": 21.7}, "one-shot HSE06 against r²SCAN+rVV10": {"on_each_member's_sign": {"agree": 3, "disagree": 0}, "on_each_pair's_order": {"agree": 3, "disagree": 0}, "mean_difference": -0.378, "mean_absolute_difference_as_percent_of_the_mean_size": 18.5, "mean_absolute_difference_in_changes_between_members_as_percent_of_their_mean_size": 30.8}, "HSE06 against r²SCAN+rVV10": {"on_each_member's_sign": {"agree": 3, "disagree": 0}, "on_each_pair's_order": {"agree": 3, "disagree": 0}, "mean_difference": -0.382, "mean_absolute_difference_as_percent_of_the_mean_size": 18.7, "mean_absolute_difference_in_changes_between_members_as_percent_of_their_mean_size": 32.8}}}, {"quantity": "the film's energy over the compound's usual crystal, in meV per cation", "methods_and_checks": ["Single points, in VASP unless another code is named, on r²SCAN+rVV10 structures that the learned potential PET-MAD searched, at 0 K with static nuclei. One-shot HSE06 is HSE06's energy and levels on r²SCAN+rVV10's orbitals, without self-consistency. It hasn't been checked against measurements. A search with twice the effort, from another seed, found a lower form, by over 0.02 J/m², in 3 of 34 films with an ending or moved ions that keep their phase. The largest gain was 0.09 J/m², or 8% of their mean surface energy. The records give the forms so found, but a film with no such start may have missed as much."], "members": [{"member": "HfO2", "note": "The bare film that its change counts from is only metastable, 0.08 J/m² over one that has left the phase, in r²SCAN+rVV10.", "r²SCAN+rVV10": 854.5, "r²SCAN": 773.1, "PBEsol": 723.5, "LDA": 805.7, "one-shot HSE06": 726.6, "HSE06": 725.0}, {"member": "ZrO2", "note": "The bare film that its change counts from is only metastable, 0.08 J/m² over one that has left the phase, in r²SCAN+rVV10.", "r²SCAN+rVV10": 782.9, "r²SCAN": 706.5, "PBEsol": 668.8, "LDA": 751.7, "one-shot HSE06": 676.3, "HSE06": 675.8}, {"member": "Hf0.5Zr0.5O2", "note": "The bare film that its change counts from is only metastable, 0.07 J/m² over one that has left the phase, in r²SCAN+rVV10.", "r²SCAN+rVV10": 818.4, "r²SCAN": 739.4, "PBEsol": 696.3, "LDA": 779.3, "one-shot HSE06": 701.5, "HSE06": 700.5}], "agreement": {"margin": 3.0, "all methods": {"on_each_member's_sign": {"agree": 3, "disagree": 0}, "on_each_pair's_order": {"agree": 3, "disagree": 0}}, "r²SCAN against r²SCAN+rVV10": {"on_each_member's_sign": {"agree": 3, "disagree": 0}, "on_each_pair's_order": {"agree": 3, "disagree": 0}, "mean_difference": -78.9, "mean_absolute_difference_as_percent_of_the_mean_size": 9.6, "mean_absolute_difference_in_changes_between_members_as_percent_of_their_mean_size": 7.0}, "PBEsol against r²SCAN+rVV10": {"on_each_member's_sign": {"agree": 3, "disagree": 0}, "on_each_pair's_order": {"agree": 3, "disagree": 0}, "mean_difference": -122.0, "mean_absolute_difference_as_percent_of_the_mean_size": 15.0, "mean_absolute_difference_in_changes_between_members_as_percent_of_their_mean_size": 23.6}, "LDA against r²SCAN+rVV10": {"on_each_member's_sign": {"agree": 3, "disagree": 0}, "on_each_pair's_order": {"agree": 3, "disagree": 0}, "mean_difference": -39.7, "mean_absolute_difference_as_percent_of_the_mean_size": 4.8, "mean_absolute_difference_in_changes_between_members_as_percent_of_their_mean_size": 24.6}, "one-shot HSE06 against r²SCAN+rVV10": {"on_each_member's_sign": {"agree": 3, "disagree": 0}, "on_each_pair's_order": {"agree": 3, "disagree": 0}, "mean_difference": -117.0, "mean_absolute_difference_as_percent_of_the_mean_size": 14.3, "mean_absolute_difference_in_changes_between_members_as_percent_of_their_mean_size": 29.7}, "HSE06 against r²SCAN+rVV10": {"on_each_member's_sign": {"agree": 3, "disagree": 0}, "on_each_pair's_order": {"agree": 3, "disagree": 0}, "mean_difference": -118.0, "mean_absolute_difference_as_percent_of_the_mean_size": 14.4, "mean_absolute_difference_in_changes_between_members_as_percent_of_their_mean_size": 31.3}}}, {"quantity": "the film's gap, in eV", "methods_and_checks": ["Single points, in VASP unless another code is named, on r²SCAN+rVV10 structures that the learned potential PET-MAD searched, at 0 K with static nuclei. One-shot HSE06 is HSE06's energy and levels on r²SCAN+rVV10's orbitals, without self-consistency. The crystals' ionisation energies in HSE06, one-shot or self-consistent, against 9 from photoemission on oxides and GaN: 7% off on average (our mark is 10%), and 3 are too large in size; the changes between them are 71% off (mark 50%), and 24 of 27 go the right way. This missed our marks. A search with twice the effort, from another seed, found a lower form, by over 0.02 J/m², in 3 of 34 films with an ending or moved ions that keep their phase. The largest gain was 0.09 J/m², or 8% of their mean surface energy. The records give the forms so found, but a film with no such start may have missed as much. One-shot gaps are wider than self-consistent ones by 10% in TiO2, 32% in CeO2, and within 5% of them in our other compounds that had both."], "members": [{"member": "HfO2", "note": "The bare film that its change counts from is only metastable, 0.08 J/m² over one that has left the phase, in r²SCAN+rVV10.", "r²SCAN+rVV10": 3.98, "one-shot HSE06": 5.2, "HSE06": 5.06}, {"member": "ZrO2", "note": "The bare film that its change counts from is only metastable, 0.08 J/m² over one that has left the phase, in r²SCAN+rVV10.", "r²SCAN+rVV10": 3.69, "one-shot HSE06": 4.89, "HSE06": 4.79}, {"member": "Hf0.5Zr0.5O2", "note": "The bare film that its change counts from is only metastable, 0.07 J/m² over one that has left the phase, in r²SCAN+rVV10.", "r²SCAN+rVV10": 3.79, "one-shot HSE06": 5.0, "HSE06": 4.91}], "agreement": {"margin": 0.05, "all methods": {"on_each_member's_sign": {"agree": 3, "disagree": 0}, "on_each_pair's_order": {"agree": 3, "disagree": 0}}, "one-shot HSE06 against r²SCAN+rVV10": {"on_each_member's_sign": {"agree": 3, "disagree": 0}, "on_each_pair's_order": {"agree": 3, "disagree": 0}, "mean_difference": 1.21, "mean_absolute_difference_as_percent_of_the_mean_size": 31.7, "mean_absolute_difference_in_changes_between_members_as_percent_of_their_mean_size": 6.9}, "HSE06 against r²SCAN+rVV10": {"on_each_member's_sign": {"agree": 3, "disagree": 0}, "on_each_pair's_order": {"agree": 3, "disagree": 0}, "mean_difference": 1.1, "mean_absolute_difference_as_percent_of_the_mean_size": 28.8, "mean_absolute_difference_in_changes_between_members_as_percent_of_their_mean_size": 13.8}}}, {"quantity": "the crystal's ionisation energy through the film's faces, as their mean, in eV", "methods_and_checks": ["Single points, in VASP unless another code is named, on r²SCAN+rVV10 structures that the learned potential PET-MAD searched, at 0 K with static nuclei. One-shot HSE06 is HSE06's energy and levels on r²SCAN+rVV10's orbitals, without self-consistency. The crystals' ionisation energies in HSE06, one-shot or self-consistent, against 9 from photoemission on oxides and GaN: 7% off on average (our mark is 10%), and 3 are too large in size; the changes between them are 71% off (mark 50%), and 24 of 27 go the right way. This missed our marks. A search with twice the effort, from another seed, found a lower form, by over 0.02 J/m², in 3 of 34 films with an ending or moved ions that keep their phase. The largest gain was 0.09 J/m², or 8% of their mean surface energy. The records give the forms so found, but a film with no such start may have missed as much. One-shot gaps are wider than self-consistent ones by 10% in TiO2, 32% in CeO2, and within 5% of them in our other compounds that had both."], "members": [{"member": "HfO2", "note": "The bare film that its change counts from is only metastable, 0.08 J/m² over one that has left the phase, in r²SCAN+rVV10.", "r²SCAN+rVV10": 6.88, "one-shot HSE06": 7.63, "HSE06": 7.59}, {"member": "ZrO2", "note": "The bare film that its change counts from is only metastable, 0.08 J/m² over one that has left the phase, in r²SCAN+rVV10.", "r²SCAN+rVV10": 6.71, "one-shot HSE06": 7.45, "HSE06": 7.41}, {"member": "Hf0.5Zr0.5O2", "note": "The bare film that its change counts from is only metastable, 0.07 J/m² over one that has left the phase, in r²SCAN+rVV10.", "r²SCAN+rVV10": 6.77, "one-shot HSE06": 7.52, "HSE06": 7.47}], "agreement": {"margin": 0.05, "all methods": {"on_each_member's_sign": {"agree": 3, "disagree": 0}, "on_each_pair's_order": {"agree": 3, "disagree": 0}}, "one-shot HSE06 against r²SCAN+rVV10": {"on_each_member's_sign": {"agree": 3, "disagree": 0}, "on_each_pair's_order": {"agree": 3, "disagree": 0}, "mean_difference": 0.747, "mean_absolute_difference_as_percent_of_the_mean_size": 11.0, "mean_absolute_difference_in_changes_between_members_as_percent_of_their_mean_size": 5.9}, "HSE06 against r²SCAN+rVV10": {"on_each_member's_sign": {"agree": 3, "disagree": 0}, "on_each_pair's_order": {"agree": 3, "disagree": 0}, "mean_difference": 0.703, "mean_absolute_difference_as_percent_of_the_mean_size": 10.4, "mean_absolute_difference_in_changes_between_members_as_percent_of_their_mean_size": 5.9}}}, {"quantity": "the energy of the change from the bare film, in eV for each pair of charges", "methods_and_checks": ["Single points, in VASP unless another code is named, on r²SCAN+rVV10 structures that the learned potential PET-MAD searched, at 0 K with static nuclei. One-shot HSE06 is HSE06's energy and levels on r²SCAN+rVV10's orbitals, without self-consistency. It hasn't been checked against measurements. A search with twice the effort, from another seed, found a lower form, by over 0.02 J/m², in 3 of 34 films with an ending or moved ions that keep their phase. The largest gain was 0.09 J/m², or 8% of their mean surface energy. The records give the forms so found, but a film with no such start may have missed as much."], "members": [{"member": "HfO2", "note": "The bare film that its change counts from is only metastable, 0.08 J/m² over one that has left the phase, in r²SCAN+rVV10.", "r²SCAN+rVV10": -1.864, "r²SCAN": -1.858, "PBEsol": -1.797, "LDA": -1.763, "one-shot HSE06": -1.852, "HSE06": -1.837}, {"member": "ZrO2", "note": "The bare film that its change counts from is only metastable, 0.08 J/m² over one that has left the phase, in r²SCAN+rVV10.", "r²SCAN+rVV10": -1.057, "r²SCAN": -1.054, "PBEsol": -0.944, "LDA": -0.702, "one-shot HSE06": -0.922, "HSE06": -0.912}, {"member": "Hf0.5Zr0.5O2", "note": "The bare film that its change counts from is only metastable, 0.07 J/m² over one that has left the phase, in r²SCAN+rVV10.", "r²SCAN+rVV10": -0.989, "r²SCAN": -0.692, "PBEsol": -1.121, "LDA": -1.625, "one-shot HSE06": -0.43, "HSE06": -0.426}], "agreement": {"margin": 0.03, "all methods": {"on_each_member's_sign": {"agree": 3, "disagree": 0}, "on_each_pair's_order": {"agree": 2, "disagree": 1}}, "r²SCAN against r²SCAN+rVV10": {"on_each_member's_sign": {"agree": 3, "disagree": 0}, "on_each_pair's_order": {"agree": 3, "disagree": 0}, "mean_difference": 0.102, "mean_absolute_difference_as_percent_of_the_mean_size": 7.8, "mean_absolute_difference_in_changes_between_members_as_percent_of_their_mean_size": 33.6}, "PBEsol against r²SCAN+rVV10": {"on_each_member's_sign": {"agree": 3, "disagree": 0}, "on_each_pair's_order": {"agree": 2, "disagree": 1}, "mean_difference": 0.016, "mean_absolute_difference_as_percent_of_the_mean_size": 8.0, "mean_absolute_difference_in_changes_between_members_as_percent_of_their_mean_size": 28.0}, "LDA against r²SCAN+rVV10": {"on_each_member's_sign": {"agree": 3, "disagree": 0}, "on_each_pair's_order": {"agree": 2, "disagree": 1}, "mean_difference": -0.06, "mean_absolute_difference_as_percent_of_the_mean_size": 27.9, "mean_absolute_difference_in_changes_between_members_as_percent_of_their_mean_size": 113.3}, "one-shot HSE06 against r²SCAN+rVV10": {"on_each_member's_sign": {"agree": 3, "disagree": 0}, "on_each_pair's_order": {"agree": 3, "disagree": 0}, "mean_difference": 0.235, "mean_absolute_difference_as_percent_of_the_mean_size": 18.1, "mean_absolute_difference_in_changes_between_members_as_percent_of_their_mean_size": 62.5}, "HSE06 against r²SCAN+rVV10": {"on_each_member's_sign": {"agree": 3, "disagree": 0}, "on_each_pair's_order": {"agree": 3, "disagree": 0}, "mean_difference": 0.245, "mean_absolute_difference_as_percent_of_the_mean_size": 18.8, "mean_absolute_difference_in_changes_between_members_as_percent_of_their_mean_size": 61.3}}}, {"quantity": "the mean surface stress, in N/m", "methods_and_checks": ["Single points, in VASP unless another code is named, on r²SCAN+rVV10 structures that the learned potential PET-MAD searched, at 0 K with static nuclei. One-shot HSE06 is HSE06's energy and levels on r²SCAN+rVV10's orbitals, without self-consistency. It hasn't been checked against measurements. A search with twice the effort, from another seed, found a lower form, by over 0.02 J/m², in 3 of 34 films with an ending or moved ions that keep their phase. The largest gain was 0.09 J/m², or 8% of their mean surface energy. The records give the forms so found, but a film with no such start may have missed as much."], "members": [{"member": "HfO2", "note": "The bare film that its change counts from is only metastable, 0.08 J/m² over one that has left the phase, in r²SCAN+rVV10.", "r²SCAN+rVV10": 1.48}, {"member": "ZrO2", "note": "The bare film that its change counts from is only metastable, 0.08 J/m² over one that has left the phase, in r²SCAN+rVV10.", "r²SCAN+rVV10": 1.37}, {"member": "Hf0.5Zr0.5O2", "note": "The bare film that its change counts from is only metastable, 0.07 J/m² over one that has left the phase, in r²SCAN+rVV10.", "r²SCAN+rVV10": 1.44}]}, {"quantity": "the vacuum's level beside the polarisation's negative face, over that beside its positive one, in eV", "methods_and_checks": ["Single points, in VASP unless another code is named, on r²SCAN+rVV10 structures that the learned potential PET-MAD searched, at 0 K with static nuclei. One-shot HSE06 is HSE06's energy and levels on r²SCAN+rVV10's orbitals, without self-consistency. It hasn't been checked against measurements. A search with twice the effort, from another seed, found a lower form, by over 0.02 J/m², in 3 of 34 films with an ending or moved ions that keep their phase. The largest gain was 0.09 J/m², or 8% of their mean surface energy. The records give the forms so found, but a film with no such start may have missed as much."], "members": [{"member": "HfO2", "note": "The bare film that its change counts from is only metastable, 0.08 J/m² over one that has left the phase, in r²SCAN+rVV10.", "r²SCAN+rVV10": -0.27, "r²SCAN": -0.27, "PBEsol": -0.25, "LDA": -0.24}, {"member": "ZrO2", "note": "The bare film that its change counts from is only metastable, 0.08 J/m² over one that has left the phase, in r²SCAN+rVV10.", "r²SCAN+rVV10": -0.24, "r²SCAN": -0.25, "PBEsol": -0.23, "LDA": -0.22}, {"member": "Hf0.5Zr0.5O2", "note": "The bare film that its change counts from is only metastable, 0.07 J/m² over one that has left the phase, in r²SCAN+rVV10.", "r²SCAN+rVV10": -0.35, "r²SCAN": -0.35, "PBEsol": -0.32, "LDA": -0.32}], "agreement": {"margin": 0.05, "all methods": {"on_each_member's_sign": {"agree": 3, "disagree": 0}, "on_each_pair's_order": {"agree": 2, "disagree": 0, "too_close_to_tell": 1}}, "r²SCAN against r²SCAN+rVV10": {"on_each_member's_sign": {"agree": 3, "disagree": 0}, "on_each_pair's_order": {"agree": 2, "disagree": 0, "too_close_to_tell": 1}, "mean_difference": -0.00333, "mean_absolute_difference_as_percent_of_the_mean_size": 1.2, "mean_absolute_difference_in_changes_between_members_as_percent_of_their_mean_size": 9.1}, "PBEsol against r²SCAN+rVV10": {"on_each_member's_sign": {"agree": 3, "disagree": 0}, "on_each_pair's_order": {"agree": 2, "disagree": 0, "too_close_to_tell": 1}, "mean_difference": 0.02, "mean_absolute_difference_as_percent_of_the_mean_size": 7.0, "mean_absolute_difference_in_changes_between_members_as_percent_of_their_mean_size": 18.2}, "LDA against r²SCAN+rVV10": {"on_each_member's_sign": {"agree": 3, "disagree": 0}, "on_each_pair's_order": {"agree": 2, "disagree": 0, "too_close_to_tell": 1}, "mean_difference": 0.0267, "mean_absolute_difference_as_percent_of_the_mean_size": 9.3, "mean_absolute_difference_in_changes_between_members_as_percent_of_their_mean_size": 9.1}}}, {"quantity": "the polar shift in the film's middle, as a percentage of the crystal's", "methods_and_checks": ["Single points, in VASP unless another code is named, on r²SCAN+rVV10 structures that the learned potential PET-MAD searched, at 0 K with static nuclei. One-shot HSE06 is HSE06's energy and levels on r²SCAN+rVV10's orbitals, without self-consistency. It hasn't been checked against measurements. A search with twice the effort, from another seed, found a lower form, by over 0.02 J/m², in 3 of 34 films with an ending or moved ions that keep their phase. The largest gain was 0.09 J/m², or 8% of their mean surface energy. The records give the forms so found, but a film with no such start may have missed as much."], "members": [{"member": "HfO2", "note": "The bare film that its change counts from is only metastable, 0.08 J/m² over one that has left the phase, in r²SCAN+rVV10.", "r²SCAN+rVV10": 112.0}, {"member": "ZrO2", "note": "The bare film that its change counts from is only metastable, 0.08 J/m² over one that has left the phase, in r²SCAN+rVV10.", "r²SCAN+rVV10": 113.0}, {"member": "Hf0.5Zr0.5O2", "note": "The bare film that its change counts from is only metastable, 0.07 J/m² over one that has left the phase, in r²SCAN+rVV10.", "r²SCAN+rVV10": 113.0}]}]}